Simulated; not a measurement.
{"formula": "AgIn5S8", "space_group": "F-43m", "property": "Seebeck coefficient against doping and temperature", "of": {"carriers": "holes"}, "method": {"name": "Boltzmann equation at a constant relaxation time, on r²SCAN's bands with spin–orbit coupling", "program": "The DFT code and BoltzTraP2 26.3.1", "known_error": "In our tests on 18 doped crystals with gaps under 1 eV in r²SCAN, it missed 76 measured coefficients by 24 μV/K in the median, and nine in ten by under 100."}, "notes": ["BoltzTraP2 interpolated the bands from 110 k-points that symmetry leaves distinct, and misses further points near the edges by about 1 meV.", "The undoped values hang on the gap, and the coefficient above all on the assumption that electrons and holes have the same relaxation time. At 300 K they hold only for a perfect crystal, since a real one's defects can outnumber so few carriers. At 300 K the coefficient can be tens of μV/K off, since the sums count no state over 18 kT from the Fermi level.", "Each mass is that of one parabolic band with as many holes and the same conductivity or Seebeck coefficient. Those are of the holes alone, and count the undoped crystal's own among them.", "While one sign of carrier conducts, the coefficient depends on how the relaxation time changes with energy, and not on its length. The second set of values has scattering in proportion to the density of states, which in doped crystals missed measurements by more, nearly always falling short, and sometimes had the wrong sign.", "Doping only moves the Fermi level in the static crystal's bands, which is crude at 10²¹ per cm³. Phonon drag and polarons are left out, and whether the crystal can be so doped or so heated isn't calculated.", "The remaining notes are on the crystal's structure and ground state.", "r²SCAN puts Cu's and Ag's filled d levels too high, so such a compound's gap is typically 0.6 to 1.1 eV too narrow, and can close."], "caution": "Some of these results are doubtful; see the notes after them.", "structure": {"cell": {"a": 10.882}, "sites": [["Ag", "4a", 0, 0, 0], ["In", "4c", 0.25, 0.25, 0.25], ["In", "16e", 0.6309, 0.6309, 0.6309], ["S", "16e", 0.3839, 0.3839, 0.3839], ["S", "16e", 0.8676, 0.8676, 0.8676]], "relaxed_in": "r²SCAN", "starting_structure": "a calculated one from the Materials Project"}, "values": {"net_doping_per_cm3": [1e+18, 1e+19, 1e+20, 1e+21], "seebeck_coefficient_microvolt_per_K": {"300 K": [749, 552, 353, 158], "600 K": [-204, 416, 398, 200], "900 K": [-169, -114, 340, 219]}, "seebeck_coefficient_with_scattering_by_density_of_states_microvolt_per_K": {"300 K": [332, 524, 334, 158], "600 K": [-293, -425, -24, 225], "900 K": [-166, -204, -324, 112]}, "conductivity_over_relaxation_time_1e18_per_ohm_m_s": {"300 K": [0.016, 0.16, 1.5, 14], "600 K": [0.16, 0.15, 1.2, 11], "900 K": [1.2, 0.82, 1.2, 10]}, "undoped_seebeck_coefficient_microvolt_per_K": {"300 K": -535, "600 K": -250, "900 K": -171}, "undoped_seebeck_coefficient_with_scattering_by_density_of_states_microvolt_per_K": {"300 K": -609, "600 K": -259, "900 K": -161}, "undoped_conductivity_over_relaxation_time_1e18_per_ohm_m_s": {"300 K": 0.0014, "600 K": 0.22, "900 K": 1.2}, "undoped_carriers_of_each_sign_per_cm3": {"300 K": 6000000000000000.0, "600 K": 1.1e+18, "900 K": 7e+18}, "fermi_level_below_the_valence_band_top_eV": {"300 K": [-0.17, -0.11, -0.05, 0.02], "600 K": [-0.36, -0.27, -0.15, -0.02], "900 K": [-0.46, -0.41, -0.25, -0.06]}, "conductivity_mass_in_electron_masses": {"300 K": [1.8, 1.8, 1.8, 2.0], "600 K": [2.3, 2.3, 2.3, 2.5], "900 K": [2.7, 2.7, 2.7, 2.8]}, "seebeck_mass_in_electron_masses": {"300 K": [7.3, 7.3, 7.2, 6.6], "600 K": [5.3, 5.3, 5.2, 4.8], "900 K": [4.1, 4.1, 4.1, 3.8]}, "highest_power_factor_over_relaxation_time_1e10_W_per_m_K2_s": {"300 K": 36, "600 K": 46, "900 K": 48}, "doping_at_that_power_factor_per_cm3": {"300 K": 7e+20, "600 K": 1e+21, "900 K": 1e+21}, "seebeck_coefficient_at_that_power_factor_microvolt_per_K": {"300 K": 183, "600 K": 200, "900 K": 219}, "gap_of_these_bands_eV": 0.44}, "ground_state": {"method": "r²SCAN", "program": "dft", "energy_above_hull_meV_per_atom": 0, "magnetic_order": "none"}, "notes_on_the_results": {"notes": ["The undoped crystal's own electrons and holes change the coefficient by 10 μV/K or more up to 10¹⁹ per cm³ at 600 K and up to 10²⁰ at 900 K, and the second set's often at heavier doping and lower temperature too. Those values, of which some even have their sign reversed, hang on the gap, and on giving electrons and holes the same relaxation time. r²SCAN usually makes a gap too narrow. HSE06 gives these bands a gap of 0.95 eV.", "The bands have a gap of 0.44 eV, against a gap of 0.45 eV without spin–orbit coupling.", "Within 0.3 eV of their top, the valence bands have maxima at a point near k = (0.42, 0.42, 0) (12 valleys), at L (4 valleys, in one spin–orbit branch, 0.04 eV lower), at L (one valley, in one spin–orbit branch, 0.05 eV lower) and at Γ (one valley, 0.07 eV lower). Here k is in the reciprocal axes of the conventional cell. Valleys with a barrier of under 15 meV between them count as one. Where the coupling parts the spins, a valley that is named for a point may lie beside it.", "The highest power factor is sought among the dopings of 10¹⁷ to 10²¹ per cm³ that give the coefficient the carriers' own sign, and leave the Fermi level within 0.5 eV of the gap. At 600 and 900 K it is still rising at one of those limits.", "The remaining notes are on the crystal's structure and ground state.", "Learned potentials relaxed some other structures of this formula and put them higher, and DFT didn't calculate them, so one may still be lower."]}, "run_times": {"this_property": ["r²SCAN+SOC single point with band energies, 4 runs (14 atoms, 4×4×4 k-mesh): from 11 s (bands at 7 k-points) to 57 s (bands at 61 k-points) on 16 vCPUs, summing to 1.7 min.", "BoltzTraP2, band interpolation and Boltzmann transport (14 atoms, 18 bands, 110 irreducible k-points): 5 s on 4 vCPUs (AMD EPYC).", "BoltzTraP2, band interpolation and search for valleys (14 atoms, 18 bands, 110 irreducible k-points): 5 s on 4 vCPUs (AMD EPYC).", "Together these used 28 vCPU-minutes."]}}